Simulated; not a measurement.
{"formula": "BaSeO3", "space_group": "P2_1/m", "property": "surface energy and band edges", "of": {"face": "(1 0 -1)", "termination": "Se, with 2 O at 0.23 Å beneath it as cut"}, "method": {"name": "r²SCAN on a slab, with HSE06 for the band edges that are marked so", "program": "dft", "known_error": "In our tests on ten faces, ionisation energies were on average 0.4 eV off in HSE06 and 0.8 in r²SCAN, and up to 1.1 and 1.7 too low (MgO), and seven faces' affinities 0.3 and 0.4 eV off on average, and up to 0.9 and 1.2; the surface energy is untested."}, "notes": ["The band edges are the crystal's own, and leave out the face's states in the gap.", "The cut breaks 10.0 Ba–O (2.78 Å) bonds per nm², for the two new faces together.", "The slab is bare and stoichiometric. A learned potential (PET-OMat) chose its cut and starting positions, from which r²SCAN relaxed it, with its middle held. A reconstruction may have been missed.", "The remaining notes are on the crystal's structure and ground state.", "The gap in r²SCAN is typically 20 to 30% too narrow, by our tests."], "values": {"surface_energy_J_per_m2": 0.38, "ionisation_energy_eV": 6.04, "electron_affinity_eV": 1.69, "ionisation_energy_hse06_eV": 6.63, "electron_affinity_hse06_eV": 1.34, "gap_at_face_eV": 4.18, "filled_surface_states_above_valence_top_eV": 0.18, "tensile_surface_stress_averaged_over_directions_N_per_m": 0.2, "outer_atoms_move_out_from_slab_middle_A": {"Se": 0.09}}, "structure": {"cell": {"a": 4.71, "b": 5.658, "c": 6.866, "beta": 107.11}, "sites": [["Ba", "2e", 0.1566, 0.25, 0.292], ["Se", "2e", 0.4322, 0.25, 0.838], ["O", "2e", 0.8069, 0.25, 0.8808], ["O", "4f", 0.3236, 0.017, 0.6768]], "relaxed_in": "r²SCAN", "starting_structure": "a calculated one from the Materials Project", "slab": {"atoms": 50, "thickness_A": 21.8, "surface_cell": {"a": 5.66, "b": 7.09, "gamma": 90.0}}}, "ground_state": {"method": "r²SCAN", "program": "dft", "energy_above_hull_meV_per_atom": 0, "magnetic_order": "none"}, "run_times": {"this_property": ["The learned potential PET-OMat, first guess at the structure, which DFT may not use (10 atoms): 12 s on 4 vCPUs (AMD EPYC).", "The learned potential PET-OMat, screening and relaxations of candidate slabs, 3 runs (at most 128 atoms): from 60 s (1 face) to 5.2 min (14 faces) on 16 vCPUs, summing to 7.7 min.", "r²SCAN relaxation in a fixed cell, 6 runs (cell with vacuum): from 12 s (20 atoms, 12 k-points, 5 steps) to 23 s (50 atoms, 9 k-points, 5 steps) on 16 vCPUs (AMD EPYC), summing to 1.8 min.", "r²SCAN single point, 8 runs: from 9 s (10 atoms, 72 k-points) to 43 s (30 atoms, 12 k-points, cell with vacuum) on 4 vCPUs (AMD EPYC), summing to 2.5 min.", "r²SCAN single point, 4 runs (cell with vacuum): from 9 s (30 atoms, 9 k-points) to 18 s (50 atoms, 9 k-points) on 16 vCPUs (AMD EPYC), summing to 53 s.", "r²SCAN single point with band energies, 3 runs (cell with vacuum): from 29 s (30 atoms, 20 k-points, bands at 28 k-points) to 66 s (50 atoms, 9 k-points, bands at 20 k-points) on 16 vCPUs, summing to 2.4 min.", "r²SCAN single point with band energies, 2 runs (10 atoms, bands at 1 k-point): 6 s (40 k-points) and 7 s (30 k-points) on 4 vCPUs (AMD EPYC).", "HSE06 single point with band energies (10 atoms, 30 k-points, bands at 1 k-point): 12 s on 16 vCPUs (AMD EPYC).", "HSE06 single point, 3 runs (cell with vacuum): from 1.8 min (20 atoms, 9 k-points) to 6.3 min (30 atoms, 4 k-points) on 16 vCPUs (AMD EPYC), summing to 13 min.", "Together these used 7.1 vCPU-hours.", "These runs were for 3 cuts of its faces together."]}}